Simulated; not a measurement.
{"formula": "SrPdAs", "space_group": "I4_1md", "property": "Bader charges", "method": {"name": "r²SCAN, with Bader's analysis of the density", "program": "our DFT code", "known_error": "In our tests on over 100 crystals, our DFT code's and VASP's mean charges of an element differed by 0.01 e in the median, and by about 0.3 e at most, in perchlorates, where our DFT code's match a calculation with all the electrons."}, "notes": ["A Bader charge is not an oxidation state: in a salt it's usually smaller, and in an alloy it also counts how the atoms share the space.", "Our own script averages the atoms' charges, and gives any maximum of the density on a bond between two like atoms of a non-metal or metalloid to those atoms.", "Electrons between the atoms, as in an electride, count as an atom's unless the density has a maximum there."], "values": {"mean_charges_e": {"Sr": 1.43, "Pd": -0.61, "As": -0.82}, "mean_basin_volumes_Å3": {"Sr": 18.7, "Pd": 24.7, "As": 26.8}}, "structure": {"cell": {"a": 4.328, "c": 14.995}, "sites": [["Sr", "4a", 0, 0, 0], ["Pd", "4a", 0, 0, 0.4162], ["As", "4a", 0, 0, 0.5825]], "relaxed_in": "r²SCAN", "starting_structure": "a calculated one from the Alexandria database"}, "ground_state": {"method": "r²SCAN", "program": "our DFT code", "energy_above_hull_meV_per_atom": 0, "magnetic_order": "none"}, "run_times": {"this_property": ["Our DFT code, r²SCAN single point with Bader charges (6 atoms, 800 k-points): 42 s on 4 vCPUs (Intel Xeon)."]}}